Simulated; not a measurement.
{"formula": "InCSO3F3", "space_group": "P-1", "property": "orbital make-up of the electronic states", "method": {"name": "r²SCAN+rVV10, with Löwdin's projections of the states", "program": "our DFT code", "known_error": "In our tests on 61 crystals, our DFT code and VASP agreed within 0.05 eV on a centre and 1 point on a share nine times in ten, but another choice of orbitals often changes a share by 10 to 60% of itself, and typically moves a centre by 0.1 eV, or by 0.3 for an early metal's d and 0.7 for a metal's p."}, "notes": ["Our DFT code projects the states on free atoms' orbitals, made orthogonal by Löwdin's method, and our own script averages over energy, so counts and shares are approximate.", "A shell's centre is the mean energy of the middle 80% of its filled states, over all its element's atoms, and its marks are the means around their 10% and 90% points. Its count includes its share of the bonds, so a formally empty shell has one too.", "Energies are from the valence-band top, and states are counted down to −12 eV, or −17 for In 5s. A shell may have gaps between its marks, so its centre is a mean and needn't be a level. Weight in a distant band can pull a mark far out, and the centre too.", "The shares of the highest filled and the lowest empty state are means over any states that are degenerate with them. Those within 0.3 eV can differ, since a flatter band nearby can outweigh that state.", "The rest of the states lies in shells that aren't named, such as most elements' outer s, or in no orbital, as between the atoms.", "These states are calculated without spin–orbit coupling, which would split In 5p.", "The remaining notes are on the crystal's structure and ground state.", "The gap in r²SCAN+rVV10 is typically 20 to 30% too narrow, by our tests."], "caution": "Some of these results are doubtful; see the notes after them.", "structure": {"cell": {"a": 4.745, "b": 7.294, "c": 16.564, "alpha": 91.33, "beta": 94.59, "gamma": 102.04}, "sites": [["In", "2i", 0.0503, 0.2333, 0.4224], ["In", "2i", 0.094, 0.739, 0.0826], ["C", "2i", 0.3598, 0.7904, 0.8294], ["C", "2i", 0.4865, 0.3062, 0.6791], ["S", "2i", 0.4679, 0.8362, 0.4107], ["S", "2i", 0.4855, 0.6558, 0.9128], ["O", "2i", 0.2206, 0.5891, 0.954], ["O", "2i", 0.2343, 0.0983, 0.5518], ["O", "2i", 0.2886, 0.7063, 0.4601], ["O", "2i", 0.2978, 0.2085, 0.0381], ["O", "2i", 0.3462, -0.0135, 0.3765], ["O", "2i", 0.4187, 0.4948, 0.1281], ["F", "2i", 0.1443, 0.6808, 0.7833], ["F", "2i", 0.2553, 0.6261, 0.2818], ["F", "2i", 0.264, 0.9354, 0.8595], ["F", "2i", 0.3181, 0.2005, 0.7284], ["F", "2i", 0.4246, 0.1456, 0.216], ["F", "2i", 0.3653, 0.4488, 0.6569]], "relaxed_in": "r²SCAN+rVV10", "starting_structure": "a calculated one from the Materials Cloud three-dimensional crystals database, as copied in the data set Massive Atomic Diversity"}, "values": {"filled_shells": {"In 5s": {"electrons_per_atom": 1.9, "centre_eV": -0.9, "lower_mark_eV": -5.2, "upper_mark_eV": -0.1}, "In 5p": {"electrons_per_atom": 0.5, "centre_eV": -3.94, "lower_mark_eV": -8.7, "upper_mark_eV": -0.1}, "C 2p": {"electrons_per_atom": 1.5, "centre_eV": -9.07, "lower_mark_eV": -11.0, "upper_mark_eV": -2.6}, "S 3p": {"electrons_per_atom": 1.4, "centre_eV": -6.98, "lower_mark_eV": -10.0, "upper_mark_eV": -4.9}, "O 2p": {"electrons_per_atom": 4.8, "centre_eV": -3.99, "lower_mark_eV": -7.5, "upper_mark_eV": -1.8}, "F 2p": {"electrons_per_atom": 5.1, "centre_eV": -6.42, "lower_mark_eV": -9.9, "upper_mark_eV": -4.4}}, "shares_within_0.3_eV_of_the_valence_band_top_percent": {"In 5s": 68, "O 2p": 17, "In 5p": 9, "F 2p": 1, "S 3p": 1, "the rest": 3}, "shares_within_0.3_eV_of_the_conduction_band_bottom_percent": {"In 5p": 84, "O 2p": 2, "C 2p": 2, "S 3p": 2, "F 2p": 1, "the rest": 9}, "shares_of_the_highest_filled_state_percent": {"In 5s": 66, "O 2p": 19, "In 5p": 11, "F 2p": 1, "the rest": 2}, "shares_of_the_lowest_empty_state_percent": {"In 5p": 85, "O 2p": 3, "C 2p": 2, "S 3p": 1, "F 2p": 1, "the rest": 8}}, "ground_state": {"method": "r²SCAN+rVV10", "program": "our DFT code", "energy_above_hull_meV_per_atom": 441, "magnetic_order": "none"}, "notes_on_the_results": {"notes": ["What a shell has below the lowest energy that is counted, as in the 2s bands of N, O and F, is left out, so its count can be short. That limit may run through a band here, so the marks and centres of C 2p and S 3p may depend on it."]}, "run_times": {"this_property": ["Our DFT code, r²SCAN+rVV10 single point with density of states (36 atoms, 72 k-points, 384-point k-mesh for the density of states): 89 s on 16 vCPUs (AMD EPYC)."]}}